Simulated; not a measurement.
{"formula": "AgPbF4", "space_group": "I4/mcm", "property": "magnetic ground state among collinear orders", "method": {"name": "r²SCAN", "program": "dft", "known_error": "On insulators without a U in our tests, it told rightly whether a magnet has a net moment or is an antiferromagnet in 124 of 135, missed measured ordered moments by 0.4 μB on average, and gave an order to 9 of 22 that really have none. Its competing phases and elements may have used any of our builds. Put on one zero, their energies agreed within 0.13 meV per atom in nine of ten, but about one magnetic run in fifty ended in another state."}, "notes": ["The moments are spins alone, and a site's is that within a sphere whose radius is about 0.4 of its atom's shortest bond.", "The values with spin–orbit coupling rest on a further run, with no atom moved and the spins started along c. All the others leave it out."], "caution": "Some of these results are doubtful; see the notes after them.", "structure": {"cell": {"a": 5.794, "c": 11.323}, "sites": [["Ag", "4d", 0, 0.5, 0], ["Pb", "4a", 0, 0, 0.25], ["F", "16l", 0.1869, 0.6869, 0.1271]], "relaxed_in": "r²SCAN", "starting_structure": "a calculated one, made by putting other elements into a structure from the Materials Project or the Crystallography Open Database and relaxing it with the learned potential PET-OMat"}, "values": {"magnetic_order": "antiferromagnetic", "kind_of_order_is_decided_in_this_method": true, "net_moment_μB_per_formula_unit": 0.0, "site_moments_μB": {"Ag": [0.55, -0.55], "F": [0.1, -0.1]}, "with_spin_orbit": {"sizes_of_spin_moments_μB": {"Ag": 0.55}}, "without_it_on_the_same_k_points": {"sizes_of_spin_moments_μB": {"Ag": 0.55}}, "list_of_orders": [{"order": "the ground state's order (spins opposed in half of the Ag–Ag pairs at 4.10 Å and none at 5.66 Å)", "energy_meV_per_magnetic_atom": -4.4}, {"order": "spins opposed in none of the Ag–Ag pairs at 4.10 Å and all at 5.66 Å", "energy_meV_per_magnetic_atom": -4.0}, {"order": "spins opposed in half of the Ag–Ag pairs at 4.10 Å and all at 5.66 Å", "energy_meV_per_magnetic_atom": -3.1}, {"order": "spins opposed in half of the Ag–Ag pairs at 4.10 Å and half at 5.66 Å", "energy_meV_per_magnetic_atom": -2.8}, {"order": "spins opposed in all of the Ag–Ag pairs at 4.10 Å and none at 5.66 Å", "energy_meV_per_magnetic_atom": -2.1}, {"order": "parallel spins", "energy_meV_per_magnetic_atom": 0}]}, "ground_state": {"method": "r²SCAN", "program": "dft", "energy_above_hull_meV_per_atom": 0}, "notes_on_the_results": {"notes": ["By their coarse meshes of k-points, the list's energies can be several meV off.", "Spins are opposed in half of the Ag–Ag pairs at 4.10 Å and in none at 5.66 Å. The spins form alternating (110) layers, 4.1 Å apart.", "This is the lowest state found from eight collinear starts. The list's distances and energies, per Ag, are from rougher runs with fewer k-points, on the structure relaxed from parallel spins. With the two compared states relaxed and with the full k-points, this state lies 4.5 meV per Ag below parallel spins. The list leaves out further states, from +0.7 up.", "Without a U, the gap in r²SCAN of a compound with moments on an open d shell can be several times too narrow."]}}